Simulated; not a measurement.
{"material": "ZnO with Al on 8.33% of the cation sites and compensating vacancies on 4.17% of the cation sites, stress-free", "series": ["ZnO with 2n Al on cation sites and n cation vacancies, in a cell of 48 formula units, stress-free: the number n changes", "ZnO with 4 X on cation sites and 2 cation vacancies, in a cell of 48 formula units, stress-free: the element X changes"], "method": "Plane-wave PAW DFT in our DFT code, with static nuclei, in a neutral periodic cell of 48 formula units, Zn42Al4O48. Structures were searched with the learned potential PET-MAD, which also proposed the steps, and relaxed on r²SCAN+rVV10's forces at the k-point (¼, ¼, ¼). Values in r²SCAN, PBEsol and LDA are each relaxed again in that functional, on its own lattice, and HSE06's are single points on the r²SCAN+rVV10 structures. Energies, gaps and charges are taken on four k-points that include Γ, after a search for lower electronic states, which also tries spin in the main method, and in the others if the gap is narrow. A gap is between the last filled and the first empty level there, a defect's included. The smooth cutoff is centred at 570 eV, or 510 eV in HSE06. The cell's size and c/a are free, and it keeps its hexagonal shape. The cations are in one fixed quasi-random arrangement. Coordinations are Hoppe's effective ones, with their weighted bond lengths. The dopants' and vacancies' sites aren't searched again in the reversed state, so it can differ in energy. Uniform reversal is a climbing elastic band on which the columns of atoms along c are held in step. The atoms are otherwise free. A barrier is its top over the starting state. That top wasn't tested for a second unstable direction, so a lower way may lie beside it. The polarisation is half the charge that a reversal moves along c, by Berry phases. Those phases, and the images' and the reversed state's energies, are at (¼, ¼, ¼). The steepest slope is the field along c at which the band's own path would run downhill throughout. Nothing is relaxed in a field, so it only estimates the intrinsic coercive field. Real films switch by nuclei and moving walls, at lower fields. The free path holds no atoms, and its barrier depends on the cell's size. It was searched with PET-MAD, on which its way between the saddles rests. The other methods have only the saddle that is highest in the main one.", "known_errors": ["The checks against measurements give mean differences, for r²SCAN+rVV10 unless another method is named. Our marks were set beforehand. A value's is in brackets, and changes between compositions or stresses have to be within 50% of their size, with 80% going the right way.", "The polarisation, against the remanent one of AlScN, AlBN, AlYN, AlGdN, GaScN and ZnMgO films: 7% off on 15 values (mark 10%); the changes are 37% off; 6 of 6 go the right way. This met our marks.", "The steepest slope of a uniform reversal's energy against its polarisation, in stress-free cells, against alloy films' coercive fields: 4.0 times as large on 9 values (mark 50%). This missed our marks. In clamped AlScN it's 6 times. Films switch by nuclei and moving walls.", "That slope's relative changes, against those of coercive fields: the changes are 39% off; 12 of 14 go the right way. This met our marks.", "Barriers have no measured values. Other dopants weren't checked, nor the effects of vacancies.", "VASP's r²SCAN+rVV10 differs by 1% on 6 barriers (of 228 meV per formula unit on average).", "In undoped crystals, on 24 barriers (of 409 meV per formula unit on average), the differences from the RPA are 3% for r²SCAN+rVV10, 4% for r²SCAN, 8% for PBEsol, 4% for LDA and 2% for HSE06.", "The free path is searched twice, the second time harder, and the lower sound one is kept. ", "Our DFT code warns that the Berry phases' mesh is coarse, but 2×2×4 k-points changed 7 polarisations by 0.2% at most.", "Another quasi-random arrangement of the dopants changed 12 uniform barriers by 4% on average, and 19 meV per formula unit at most."], "starting_state": {"r²SCAN+rVV10": {"a_A": 3.215, "c_A": 5.15, "c_over_a": 1.602, "mean_u": 0.3813, "least_and_most_buckling_of_a_column_A": [0.45, 0.72], "volume_per_cation_site_A3": 23.05, "by_element": {"Zn": {"coordination": 4.0, "bond_A": 1.964, "bader_charge_e": 1.29}, "Al": {"coordination": 3.9, "bond_A": 1.777, "bader_charge_e": 2.56}, "O": {"coordination": 3.7, "bond_A": 1.938, "bader_charge_e": -1.34}}}, "gap_eV": {"r²SCAN+rVV10": 1.21, "HSE06": 2.48}}, "uniform_reversal": {"by the layered hexagonal structure": {"motion": "Each buckled layer flattens, and buckles the other way.", "barrier_meV_per_formula_unit": {"r²SCAN+rVV10": 82.5, "r²SCAN": 93.3, "PBEsol": 91.5, "LDA": 90.5, "HSE06": 103.7}, "polarisation_uC_per_cm2": {"r²SCAN+rVV10": 85.1, "r²SCAN": 84.6, "PBEsol": 85.3, "LDA": 87.8}, "steepest_slope_as_a_field_there_and_back_MV_per_cm": {"r²SCAN+rVV10": [16.3, 15.4], "r²SCAN": [17.9, 17.0], "PBEsol": [17.4, 16.5], "LDA": [17.6, 16.4]}, "reversed_state's_energy_meV_per_formula_unit": {"r²SCAN+rVV10": 0.1, "r²SCAN": 0.1, "PBEsol": 0.1, "LDA": 0.1}, "r²SCAN+rVV10": {"anions'_mean_travel_against_the_cations_A": 1.226, "effective_charge_of_an_anion_over_that_travel_e": -2.0, "images": {"charge_switched_uC_per_cm2": [0.0, 5.7, 13.3, 23.5, 37.5, 57.1, 77.8, 110.3, 131.9, 146.8, 157.2, 164.7, 170.2], "energy_meV_per_formula_unit": [0.0, 6.2, 23.0, 45.9, 67.8, 80.8, 82.8, 80.0, 65.5, 43.5, 22.0, 6.0, 0.1], "largest_force_left_eV_per_A": 0.03}}, "top": {"r²SCAN+rVV10": {"a_A": 3.396, "c_A": 4.407, "c_over_a": 1.298, "mean_u": 0.4907, "least_and_most_buckling_of_a_column_A": [0.02, 0.06], "volume_per_cation_site_A3": 22.0, "by_element": {"Zn": {"coordination": 4.4, "bond_A": 2.015, "bader_charge_e": 1.31}, "Al": {"coordination": 4.5, "bond_A": 1.847, "bader_charge_e": 2.58}, "O": {"coordination": 4.1, "bond_A": 1.992, "bader_charge_e": -1.36}}}, "gap_eV": {"r²SCAN+rVV10": 1.52, "HSE06": 2.79}}}}, "lowest_free_path_found": {"search": "PET-MAD relaxed 10 paths, towards 1 reversed state. The one that was kept, by its r²SCAN+rVV10 top, began as the route by the layered hexagonal structure, taken by single columns. It has 18 high summits in PET-MAD, of which r²SCAN+rVV10 refined 1.", "barrier_meV_per_formula_unit": {"r²SCAN+rVV10": 48.0, "r²SCAN": 44.3, "PBEsol": 43.3, "LDA": 49.1, "HSE06": 39.5}, "r²SCAN+rVV10": {"barrier_eV_per_cell": 2.3, "barrier_over_the_lowest_uniform_one": 0.58, "columns_at_the_top": {"under a fifth of the way": 7, "on their way": 1, "over four fifths of the way": 16}}, "top": {"r²SCAN+rVV10": {"a_A": 3.239, "c_A": 5.151, "c_over_a": 1.59, "mean_u": 0.5413, "least_and_most_buckling_of_a_column_A": [-0.74, 0.67], "volume_per_cation_site_A3": 23.4, "by_element": {"Zn": {"coordination": 3.9, "bond_A": 1.962, "bader_charge_e": 1.3}, "Al": {"coordination": 4.0, "bond_A": 1.774, "bader_charge_e": 2.57}, "O": {"coordination": 3.7, "bond_A": 1.935, "bader_charge_e": -1.35}}}, "gap_eV": {"r²SCAN+rVV10": 1.25, "HSE06": 2.55}}}, "changes": {"from": "ZnO, stress-free", "the barrier to uniform reversal by the layered hexagonal structure, in meV per formula unit": {"r²SCAN+rVV10": -25.1, "r²SCAN": -25.5, "PBEsol": -30.2, "LDA": -33.9, "HSE06": -27.5, "methods_agree_on_the_sign": "yes"}, "the barrier on the lowest free path found, in meV per formula unit": {"r²SCAN+rVV10": -18.9, "r²SCAN": -17.6, "PBEsol": -16.5, "LDA": -18.1, "HSE06": -16.2, "methods_agree_on_the_sign": "yes"}, "the polarisation that reverses by the layered hexagonal structure, in μC/cm²": {"r²SCAN+rVV10": -0.3, "r²SCAN": -0.3, "PBEsol": -0.3, "LDA": -0.5, "methods_agree_on_the_sign": "too close to tell"}}, "r²SCAN+rVV10_structure_at_the_top_by_the_layered_hexagonal_structure": {"cell_A": [[10.187, 0.0, 0.0], [0.0, 11.762, 0.0], [0.0, 0.0, 8.815]], "fractional_positions": {"Zn": "0.9984 0.9999 0.9721; 0.1710 0.2458 0.9715; 0.9990 0.1674 0.2204; 0.1672 0.4152 0.2186; 0.0019 0.9999 0.4712; 0.1679 0.2497 0.4721; 0.9999 0.1670 0.7222; 0.1671 0.4159 0.7298; 0.9995 0.5017 0.9738; 0.1711 0.7495 0.9743; 0.9994 0.6701 0.2222; 0.1679 0.9185 0.2171; 0.0038 0.5019 0.4717; 0.1676 0.7530 0.4740; 0.0008 0.6689 0.7235; 0.1693 0.9191 0.7282; 0.3390 0.0020 0.9746; 0.5007 0.2514 0.9636; 0.3427 0.1705 0.2366; 0.5047 0.4105 0.2378; 0.3424 0.1708 0.7030; 0.3355 0.5019 0.9839; 0.5004 0.7480 0.9768; 0.3428 0.6718 0.2438; 0.5028 0.9071 0.2385; 0.3380 0.6682 0.7094; 0.4998 0.9076 0.7070; 0.6607 0.0017 0.9696; 0.8286 0.2471 0.9694; 0.6596 0.1679 0.2382; 0.8331 0.4168 0.2200; 0.6641 0.9992 0.4722; 0.8343 0.2490 0.4716; 0.6579 0.1703 0.6999; 0.8331 0.4163 0.7225; 0.6632 0.4995 0.9689; 0.8297 0.7489 0.9668; 0.8295 0.9158 0.2203; 0.6687 0.4977 0.4708; 0.8327 0.7503 0.4756; 0.6589 0.6661 0.7043; 0.8297 0.9177 0.7222", "Al": "0.3330 0.0002 0.4699; 0.4971 0.4164 0.7051; 0.3316 0.4986 0.4710; 0.6659 0.6657 0.2343", "O": "0.9989 0.9979 0.2187; 0.1698 0.2497 0.2171; 0.0018 0.1671 0.4650; 0.1782 0.4200 0.4690; 0.0001 0.9986 0.7157; 0.1679 0.2510 0.7176; 0.0007 0.1667 0.9686; 0.1702 0.4183 0.9713; 0.0015 0.5009 0.2197; 0.1708 0.7508 0.2201; 0.0007 0.6692 0.4659; 0.1781 0.9209 0.4672; 0.0013 0.5010 0.7169; 0.1681 0.7514 0.7193; 0.0008 0.6688 0.9706; 0.1706 0.9190 0.9693; 0.3352 0.9996 0.2411; 0.5011 0.2546 0.1967; 0.3202 0.1511 0.4691; 0.4902 0.4329 0.4911; 0.3345 0.9998 0.6931; 0.4988 0.2661 0.7255; 0.3345 0.1632 0.9606; 0.4954 0.4236 0.9394; 0.3394 0.4969 0.2466; 0.5138 0.7408 0.2072; 0.3157 0.6480 0.4728; 0.4881 0.9302 0.4670; 0.3394 0.4929 0.6977; 0.5010 0.7454 0.7334; 0.3319 0.6625 0.9714; 0.4960 0.9152 0.9696; 0.6641 0.9992 0.2158; 0.8308 0.2513 0.2132; 0.6754 0.1632 0.4697; 0.8366 0.4173 0.4664; 0.6626 0.9986 0.7174; 0.8336 0.2512 0.7190; 0.6651 0.1658 0.9586; 0.8319 0.4187 0.9670; 0.6622 0.5079 0.2175; 0.8210 0.7439 0.2145; 0.6772 0.6602 0.4419; 0.8349 0.9151 0.4665; 0.6546 0.4946 0.7134; 0.8277 0.7457 0.7183; 0.6693 0.6623 0.9878; 0.8323 0.9158 0.9671"}}, "run_times": ["one route's r²SCAN+rVV10 relaxations and elastic bands in our DFT code, with starts and steps from PET-MAD (94 atoms): 660 s on 8 vCPUs (AMD EPYC 9755).", "a search for paths with PET-MAD, and its r²SCAN+rVV10 saddles in our DFT code, 2 runs (94 atoms): 2,229 to 5,847 s each on 16 vCPUs (AMD EPYC 9755).", "r²SCAN+rVV10 single points in our DFT code, with a search for lower electronic states and Bader charges (94 atoms): 679 s on 8 vCPUs (AMD EPYC 9755).", "the phases, bands and saddle relaxed again in r²SCAN, in our DFT code, with steps from PET-MAD (94 atoms): 874 s on 8 vCPUs (AMD EPYC 9755).", "r²SCAN single points in our DFT code, with a search for lower electronic states (94 atoms): 185 s on 8 vCPUs (AMD EPYC 9755).", "the phases, bands and saddle relaxed again in PBEsol, in our DFT code, with steps from PET-MAD (94 atoms): 372 s on 8 vCPUs (AMD EPYC 9755).", "PBEsol single points in our DFT code, with a search for lower electronic states (94 atoms): 251 s on 8 vCPUs (AMD EPYC 9755).", "the phases, bands and saddle relaxed again in LDA, in our DFT code, with steps from PET-MAD (94 atoms): 328 s on 8 vCPUs (AMD EPYC 9755).", "LDA single points in our DFT code, with a search for lower electronic states (94 atoms): 91 s on 8 vCPUs (AMD EPYC 9755).", "HSE06 single points in our DFT code, with a search for lower electronic states (94 atoms): 46 s on one H100.", "r²SCAN+rVV10 single points in our DFT code, with a search for lower electronic states and Berry phases (94 atoms): 197 s on 8 vCPUs (AMD EPYC 9755).", "r²SCAN single points in our DFT code, with a search for lower electronic states and Berry phases (94 atoms): 222 s on 8 vCPUs (AMD EPYC 9755).", "PBEsol single points in our DFT code, with a search for lower electronic states and Berry phases (94 atoms): 157 s on 8 vCPUs (AMD EPYC 9755).", "LDA single points in our DFT code, with a search for lower electronic states and Berry phases (94 atoms): 162 s on 8 vCPUs (AMD EPYC 9755)."]}